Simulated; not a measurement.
{"formula": "Ti4VRu3", "space_group": "Pmmm", "property": "Bader charges", "method": {"name": "r²SCAN, with Bader's analysis of the density", "program": "our DFT code", "known_error": "In our tests on over 100 crystals, our DFT code's and VASP's mean charges of an element differed by 0.01 e in the median, and by about 0.3 e at most, in perchlorates, where our DFT code's match a calculation with all the electrons."}, "notes": ["Sites are numbered by element in the order of the structure's list, and are given only where an element's atoms differ by 0.05 e or more.", "A Bader charge is not an oxidation state: in a salt it's usually smaller, and in an alloy it also counts how the atoms share the space.", "Our own script averages the atoms' charges, and gives any maximum of the density on a bond between two like atoms of a non-metal or metalloid to those atoms.", "Electrons between the atoms, as in an electride, count as an atom's unless the density has a maximum there.", "The remaining notes are on the crystal's structure and ground state.", "r²SCAN can give a metal moments that are too large, or that the real one lacks, and can choose the wrong order."], "structure": {"cell": {"a": 3.085, "b": 4.361, "c": 8.75}, "sites": [["Ti", "1a", 0, 0, 0], ["Ti", "1c", 0, 0, 0.5], ["Ti", "2r", 0, 0.5, 0.2565], ["V", "1f", 0.5, 0.5, 0], ["Ru", "1h", 0.5, 0.5, 0.5], ["Ru", "2s", 0.5, 0, 0.2496]], "relaxed_in": "r²SCAN", "starting_structure": "a calculated one from the Alexandria database"}, "values": {"mean_charges_e": {"Ti": 1.3, "V": -0.1, "Ru": -1.7}, "charges_of_unlike_sites_e": {"Ti1": 1.14, "Ti2": 1.44, "Ti3": 1.31, "Ru1": -1.5, "Ru2": -1.8}, "mean_basin_volumes_Å3": {"Ti": 9.9, "V": 15.1, "Ru": 21.1}}, "ground_state": {"method": "r²SCAN", "program": "our DFT code", "energy_above_hull_meV_per_atom": 0, "magnetic_order": "antiferromagnetic"}, "run_times": {"this_property": ["Our DFT code, r²SCAN single point with Bader charges (16 atoms, 384 k-points, spin-polarised): 47 s on 16 vCPUs (AMD EPYC)."]}}